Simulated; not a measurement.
{"material": "amorphous SiO₂/largely crystalline HfO₂ with an oxide layer of 50% Al and 50% Lu", "family": "dipole layers between amorphous silica and largely crystalline hafnia", "design": {"dopant": "Al", "codopant": "Lu", "share": 50}, "added_cations_1e14_per_cm2": {"Al": 3.63, "Lu": 3.63}, "method": "Learned potentials made this structure. NEP89 quenched the two films, and PET-MAD relaxed them, and then, with every mass set to 25 u, melted the middle of the stack at 5000 K, held it at 3200 K for 4.5 ps, cooled it to 1400 K in 9 ps and then to 100 K, and relaxed it. r²SCAN in our DFT code at 500 eV (PAW, Γ point, dipole correction) then relaxed it for up to 12 steps, towards 0.12 eV/Å. Atoms tagged 0 stayed where the potentials put them, and those tagged 2 moved as one body. The undoped stacks' and crystalline oxides' values were calculated beforehand in our DFT code, with the same PAW files. A threshold shift is the vacuum step of a blank, which is the same stack with a layer of HfO₂, less this stack's.", "check_against_measurements": {"summary": "This method missed its check against measured shifts twice. At first, against the stack with no layer, only three of La, Al, Y, Mg and Sc had the right sign, where four were asked. The blank was brought in after that, and Ti, Ta, Sr and three lanthanides were tried, the last with Y standing in for them in the melt. Differences between layers were then 0.32 V off (root mean square), where 0.25 was allowed and predicting no change gives 0.44. Against the blank, ten of the 11 shifts were too negative, and two of the three measured as positive weren't reproduced. The most negative shift was about twice the largest reported for it, and for the four new elements with negative measured shifts, differences were no better than predicting none. So the check supports a large change's direction, and not its size. Most measured doses are unknown, and two values are inferred from abstracts. The other elements, and the gap, thickness and energy, are unchecked.", "properties": {"threshold shift": {"bar": "missed, with differences between layers 0.32 V off, where 0.25 was allowed and predicting no change gives 0.44, and two of three measured positive shifts not reproduced", "least_change_taken_as_resolved": "0.75 V"}}}, "limits": "There is no silicon channel, gate metal or fixed charge, and the layer was put at the interface by hand. The potentials have no explicit long-range electrostatics. PET-MAD's energies favour large dipoles more than r²SCAN's do, so it probably exaggerates differences between layers. The slab's free faces can set its gap. The melt's height is fixed by an assumed volume for each oxide, which the added thickness mostly repeats.", "zero_of_the_shifts": "The blank only adds HfO₂ to HfO₂, which should shift nothing, yet its vacuum step lies 0.26 ± 0.05 V from that of the stack with no layer, for an unknown cause. So the zero of these shifts is unsure by about that much, and those from the blank were mostly more negative than the measured ones. This layer's mean shift is negative from the blank and positive from the stack with no layer, so the calculation doesn't show which way it moves a threshold.", "cells": 128, "threshold_shift_V": {"mean": -0.135, "standard_error": 0.084}, "added_thickness_angstrom": {"mean": 2.16, "standard_error": 0.022}, "slab_gap_r2SCAN_plus_HSE06_opening_eV": {"mean": 4.948, "standard_error": 0.047}, "energy_per_cation_from_crystalline_oxide_eV": {"mean": 0.262, "standard_error": 0.032}, "single_cells_shifts_V": [0.01, -1.77, -0.67, -1.54, -0.37, 0.11, -0.96, 1.95, -0.4, -0.68, -0.1, -0.71, 0.55, -1.66, -0.18, 0.69, -0.01, -0.8, -0.24, -0.81, -1.24, 1.42, 1.57, -0.5, 0.15, 0.53, -0.2, -0.22, -0.11, -0.19, -0.17, 0.4, -1.13, 0.34, -0.01, -0.6, -1.07, 0.62, -0.72, -0.59, -0.58, -0.33, -0.27, -0.12, -2.81, -0.46, -0.26, 0.7, 1.31, -1.8, 0.46, 1.07, 0.48, -0.57, -0.05, 1.24, 0.88, -0.09, 0.71, 0.36, -2.53, 1.52, 0.42, -1.4, -0.38, 2.08, 1.16, -0.04, -0.11, 0.24, 0.93, 2.09, 0.48, -0.1, 1.19, -2.75, -1.3, 0.4, -0.13, -1.24, -1.83, -0.78, -0.43, 0.92, 0.6, -0.69, 0.18, 1.34, 0.83, -0.91, 0.81, 0.52, -0.22, -1.7, 0.47, 0.87, -0.55, 0.07, -0.35, -1.22, -0.57, 0.33, -2.08, -0.04, -0.58, -0.53, -0.92, -0.58, 0.23, -1.6, -0.02, 0.93, 0.75, 1.26, 0.67, -0.08, -0.7, -0.92, 0.07, -1.08, 0.46, -0.06, -0.92, -0.47, -0.86, 1.32, 0.13, -0.41], "report": "Means over 128 cells, each ± its standard error. Learned potentials melted, quenched and relaxed them, and r²SCAN relaxed their middles further.\nThreshold shift from the blank: −0.14 ± 0.08 V. Single cells scatter by 0.95 V, with quartiles of −0.68, −0.12 and +0.48 V.\nThat is a dipole of −0.05 ± 0.03 D for each added cation, counted positive where the hafnia's side is positive.\nFrom the stack with no layer, the shift would be +0.13 ± 0.09 V. The check against measurements didn't settle which zero is better. The two zeros give opposite signs here.\nFormal ionic charges on the same atoms, with no electronic screening, would give −0.09 ± 0.31 V from the blank.\nIn 4 of the cells, HSE06 at fixed atoms moves the shift by −0.02 ± 0.01 V. That isn't included.\nMeasured with Al alone, in other stacks: +40 mV for each 10¹⁴/cm² (Suarez-Segovia et al., IEEE Electron Device Letters), and +0.12 V for 0.56 nm of its oxide (Zheng et al., IEEE Transactions on Electron Devices, 2022).\nNo measured shift was compared for Lu.\nAl: effective coordination number 4.2, with Al–O bonds of 1.79 Å. Of its oxygens, 39% also bind Si and 58% Hf. Its depths have a standard deviation of 1.9 Å.\nLu: effective coordination number 5.1, with Lu–O bonds of 2.20 Å. Of its oxygens, 46% also bind Si and 56% Hf. Its depths have a standard deviation of 1.8 Å.\nAgainst the stack with no layer, Si–O–Si bridges change by −2.9 ± 0.2 a cell, and oxygens on just one Si by +5.8 ± 0.4. Against the blank, whose HfO₂ itself opens about two bridges, they change by −0.8 ± 0.2 and +1.7 ± 0.4.\nThickness added to the stack with no layer: +2.16 ± 0.02 Å. The melt was held 2.23 Å taller, by an assumed 30.8 Å³ for each added cation with its oxygen, so this thickness mostly repeats an input.\nGap of the whole slab: 4.95 ± 0.05 eV, against 5.09 in the blank. It is r²SCAN's mean of 3.89 eV, plus the 1.06 eV that HSE06 adds in 4 of the cells.\nIn r²SCAN the highest filled state lies 93% on O, with 26% in the two unmelted outer layers. In r²SCAN the lowest empty state lies 46% on Hf, 46% on O, with 64% in the two unmelted outer layers. A state's shares are as our DFT code divides it among the atoms, and another division would give other shares.\nEnergy to take in a cation from Al₂O₃ (space group 167, relaxed in r²SCAN in VASP) and Lu₂O₃ (space group 206, relaxed in r²SCAN in VASP): +0.26 ± 0.03 eV. It includes what the fast quench leaves in the glass.\nr²SCAN's root mean square force on the melted atoms was 0.21 eV/Å before it relaxed them. The largest force left in a cell has a median of 0.10 eV/Å, and is at most 2.13.", "run_times": ["melt and quench of 2 cells with the learned potential PET-MAD, 64 runs (164 atoms): 1,995 to 9,779 s each on 4 vCPUs (AMD EPYC, Intel Xeon).", "r²SCAN relaxation in our DFT code, 128 runs (164 atoms): 112 to 1,323 s each on 16 vCPUs (AMD EPYC, Intel Xeon).", "HSE06 single point in our DFT code, 4 runs (164 atoms): 465 to 847 s each on 16 vCPUs (AMD EPYC, Intel Xeon)."]}